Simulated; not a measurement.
{"formula": "Cu6Al5", "space_group": "Cmmm", "property": "Bader charges", "method": {"name": "r²SCAN, with Bader's analysis of the density", "program": "our DFT code", "known_error": "In our tests on over 100 crystals, our DFT code's and VASP's mean charges of an element differed by 0.01 e in the median, and by about 0.3 e at most, in perchlorates, where our DFT code's match a calculation with all the electrons."}, "notes": ["Sites are numbered by element in the order of the structure's list, and are given only where an element's atoms differ by 0.05 e or more.", "A Bader charge is not an oxidation state: in a salt it's usually smaller, and in an alloy it also counts how the atoms share the space.", "Our own script averages the atoms' charges, and gives any maximum of the density on a bond between two like atoms of a non-metal or metalloid to those atoms.", "Electrons between the atoms, as in an electride, count as an atom's unless the density has a maximum there."], "values": {"mean_charges_e": {"Cu": -1.22, "Al": 1.47}, "charges_of_unlike_sites_e": {"Cu1": -1.0, "Cu2": -1.33, "Al1": 1.46, "Al2": 1.36, "Al3": 1.58}, "mean_basin_volumes_Å3": {"Cu": 17.9, "Al": 8.1}}, "structure": {"cell": {"a": 4.082, "b": 12.146, "c": 5.951}, "sites": [["Cu", "4k", 0, 0, 0.2689], ["Cu", "8n", 0, 0.3431, 0.2622], ["Al", "2b", 0.5, 0, 0], ["Al", "4i", 0, 0.1654, 0], ["Al", "4j", 0, 0.1694, 0.5]], "relaxed_in": "r²SCAN", "starting_structure": "a calculated one from the Alexandria database"}, "ground_state": {"method": "r²SCAN", "program": "our DFT code", "energy_above_hull_meV_per_atom": 86, "magnetic_order": "none"}, "run_times": {"this_property": ["Our DFT code, r²SCAN single point with Bader charges (11 atoms, 576 k-points): 65 s on 4 vCPUs (Intel Xeon)."]}}